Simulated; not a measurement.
{"formula": "Tl2MnGeTe4", "space_group": "I-42m", "property": "lattice thermal conductivity", "of": {"temperature_K": 300}, "method": {"name": "the phonons' Boltzmann equation with three-phonon, four-phonon and isotope scattering but none by spins, and wave-like tunnelling between branches, on forces from r²SCAN+rVV10", "program": "The DFT code, phono3py 4.13 and FourPhonon 1.3, with our own scripts for the force constants", "known_error": "In our test of r²SCAN near 300 K on 7 crystals with such strongly damped phonons, it was typically a factor of 1.4 from the measured value, and mostly too low. None of those was a metal or a magnet, or held hydrogen."}, "notes": ["The conductivity is a mean over directions, for the perfect lattice as it is at 0 K, whether or not that survives to this temperature.", "The strongest bonds set the cubic forces' share, which says little of a loosely held atom.", "The carriers' medians are weighted by the heat that each mode carries, and that of the free path needn't be the product of the other two. These medians follow whichever modes still carry the heat, so more scattering can raise them.", "The carriers' speed along a direction is only its part that way, and the figures that name no direction are of the mean.", "Branches are counted from the lowest at each wavevector.", "The phonons' mesh has 1,458 wavevectors, and a listed mode's share of the heat is that of all its equivalent wavevectors together. The modes nearest Γ also stand for the longer waves that the mesh misses, so their shares, and those of the lowest frequencies, depend on the mesh. The four-phonon rates are sampled at random, so the lifetime and share of a mode that is scattered mostly that way can be far off.", "Tunnelling between branches is in the conductivity, and is left out of the shares of the heat and of the medians.", "The heat capacity and the diffusivity too are the vibrations' alone.", "Wavevectors q are in the reciprocal axes of the conventional cell.", "The vibrations are calculated without spin–orbit coupling, which can shift them with such heavy atoms.", "The remaining notes are on the crystal's structure and ground state.", "Without a U, the gap in r²SCAN+rVV10 of a compound with moments on an open d shell can be several times too narrow.", "With spin–orbit coupling a gap in r²SCAN+rVV10 is usually too narrow, so it needn't be nearer the real one than the gap without.", "r²SCAN+rVV10 can choose the wrong magnetic order, or give one to a crystal that really has none."], "caution": "Some of these results are doubtful; see the notes after them.", "values": {"conductivity_W_per_m_K": 0.37, "conductivity_by_axis_W_per_m_K": {"a": 0.24, "b": 0.24, "c": 0.63}, "isotopically_pure_conductivity_W_per_m_K": 0.37, "conductivity_in_100_nm_grains_W_per_m_K": 0.33, "conductivity_by_axis_within_one_100_nm_grain_W_per_m_K": {"a": 0.21, "b": 0.21, "c": 0.56}, "frequency_below_which_heat_is_carried_in_100_nm_grains_cm-1": {"50%": 33, "90%": 90}, "percent_of_heat_by_the_lowest_three_branches_in_100_nm_grains": 45, "lattice_thermal_diffusivity_mm2_per_s": 0.28, "isochoric_heat_capacity_MJ_per_m3_K": 1.3, "heat_carriers": {"median_free_path_nm": 3.3, "median_speed_km_per_s": 1.2, "median_lifetime_ps": 3.1, "percent_of_heat_capacity_that_carries_half_the_heat": 1.5}, "heat_carriers_along_the_best_direction": {"median_speed_km_per_s": 1.0, "median_lifetime_ps": 2.4, "percent_of_heat_capacity_that_carries_half_the_heat": 2.1}, "heat_carriers_along_the_worst_direction": {"median_speed_km_per_s": 0.82, "median_lifetime_ps": 11, "percent_of_heat_capacity_that_carries_half_the_heat": 0.23}, "frequency_below_which_heat_is_carried_cm-1": {"50%": 23, "90%": 85}, "percent_of_heat_by_frequency_cm-1": {"0 to 20": 45, "20 to 40": 19, "40 to 60": 14, "60 to 80": 9, "80 to 100": 7, "100 to 120": 3, "over 120": 3}, "percent_of_heat_by_branch": {"1": 17, "2": 20, "3": 16, "4": 3, "5": 8, "6": 4, "7 to 24": 32}, "modes_that_carry_the_most_heat": [{"branch": 3, "at": "q = (1/9, 0, 1/9)", "equivalent_wavevectors": 8, "frequency_cm-1": 18, "speed_km_per_s": 2.4, "lifetime_ps": 14, "percent_of_heat": 4.2}, {"branch": 2, "at": "q = (1/9, 0, 1/9)", "equivalent_wavevectors": 8, "frequency_cm-1": 10, "speed_km_per_s": 1.4, "lifetime_ps": 35, "percent_of_heat": 3.6}, {"branch": 3, "at": "q = (1/9, 0, 0)", "equivalent_wavevectors": 4, "frequency_cm-1": 10, "speed_km_per_s": 2.3, "lifetime_ps": 25, "percent_of_heat": 3.5}, {"branch": 3, "at": "q = (0, 0, 1/9)", "equivalent_wavevectors": 2, "frequency_cm-1": 16, "speed_km_per_s": 2.8, "lifetime_ps": 27, "percent_of_heat": 3.4}, {"branch": 1, "at": "q = (1/9, 0, 0)", "equivalent_wavevectors": 4, "frequency_cm-1": 6, "speed_km_per_s": 1.3, "lifetime_ps": 55, "percent_of_heat": 2.5}, {"branch": 1, "at": "q = (1/9, 0, 1/9)", "equivalent_wavevectors": 8, "frequency_cm-1": 10, "speed_km_per_s": 1.3, "lifetime_ps": 27, "percent_of_heat": 2.4}, {"branch": 2, "at": "q = (1/9, 1/9, 1/9)", "equivalent_wavevectors": 8, "frequency_cm-1": 12, "speed_km_per_s": 1.4, "lifetime_ps": 22, "percent_of_heat": 1.9}, {"branch": 2, "at": "q = (1/9, 0, 0)", "equivalent_wavevectors": 4, "frequency_cm-1": 6, "speed_km_per_s": 1.3, "lifetime_ps": 41, "percent_of_heat": 1.8}], "heat_capacity_weighted_anharmonic_linewidth_percent_of_frequency": 7.9, "that_linewidth_without_four_phonon_scattering_percent": 4.7, "cubic_forces_at_classical_thermal_displacements_percent_of_harmonic": 22, "four_phonon_percent_of_heat_carrying_phonons_scattering": 29, "tunnelling_percent_of_conductivity": 21}, "structure": {"cell": {"a": 8.46, "c": 6.931}, "sites": [["Tl", "4c", 0, 0.5, 0], ["Mn", "2a", 0, 0, 0], ["Ge", "2b", 0, 0, 0.5], ["Te", "8i", 0.1711, 0.1711, 0.265]], "relaxed_in": "r²SCAN+rVV10", "starting_structure": "a measured one from the Crystallography Open Database"}, "ground_state": {"method": "r²SCAN+rVV10", "program": "dft", "energy_above_hull_meV_per_atom": 0, "magnetic_order": "antiferromagnetic"}, "notes_on_the_results": {"notes": ["The force constants were fitted to the forces in 68 randomly displaced supercells, without the long-range forces of Born charges, which couldn't be calculated.", "The forces are those of the antiferromagnetic state that was calculated, at 0 K. Its spins then have less symmetry than the crystal, so the fit averages the force constants over their domains, and misses the harmonic forces by 2.5%. Heat that the spins carry is left out, and so is their scattering of phonons. That scattering would lower the lattice's part, above all where the spins are disordered. In our test at 300 K, MnF₂, MnO and MnTe, and NiO and Fe₂O₃ with a U, came out at 0.7 to 1.4 times their measured conductivities, but Cr₂O₃ at 3.4 times.", "The conductivity would be 41% higher without four-phonon scattering, and unchanged in the relaxation-time approximation.", "Our own correction for the longest sound waves, which phono3py's mesh samples poorly, gives 10% of the conductivity.", "The grains' walls are taken to scatter every phonon. The conductivity in grains includes 0.08 W/(m K) of tunnelling, which was calculated again with the walls' scattering added to the modes' widths. The values by axis within one grain include tunnelling.", "Tunnelling isn't calculated again for the mean values without four-phonon scattering and with one isotope of each element, but is held at 0.08 W/(m K).", "By the fitted force constants, the lowest optical mode at Γ is 25 cm⁻¹, moving the atoms mostly perpendicular to c, with 93% of its kinetic energy on Tl; and the lowest mode of the waves that double the cell, at q = (1/2, 1/2, 0), is 19 cm⁻¹, moving the atoms mostly along c, with 97% of its kinetic energy on Tl. Under 40 cm⁻¹ the fit can be off by tens of cm⁻¹, and can hide a weak instability. A mode can be low because its atoms are heavy, so these shares needn't show which atom is held most loosely.", "At 300 K its phonons are strongly damped. Heat then also shifts their frequencies, which is left out, and can change the value by a third or more.", "A separate calculation of its harmonic spectrum, by frozen waves, found no imaginary mode at its own wavevectors.", "The remaining notes are on the crystal's structure and ground state.", "A non-collinear magnetic order, of which none was calculated, is likely to be lower.", "In its magnetic order, a distortion shifts atoms by up to 0.02 Å, which is averaged out in the structure that is given."]}, "run_times": {"this_property": ["Drawing of randomly displaced supercells: 1 s on 4 vCPUs (AMD EPYC).", "r²SCAN+rVV10 single point, 72 runs (spin-polarised): from 16 s (48 atoms, 4 k-points) to 2.1 min (80 atoms, 2×2×2 k-mesh) on 16 vCPUs (AMD EPYC), summing to 60 min.", "PBEsol+U single point, 4 runs (16 atoms, spin-polarised): from 11 s (16 k-points, light settings) to 24 s (24 k-points) on 4 vCPUs (AMD EPYC), summing to 68 s.", "PBEsol+U single point (16 atoms, 128 k-points, spin-polarised): 24 s on 16 vCPUs (AMD EPYC).", "PBEsol+U search for the lowest filling of the orbitals, 2 runs (16 atoms, 9 k-points, spin-polarised, light settings): 22 s each on 4 vCPUs (AMD EPYC).", "PBEsol+U relaxation, 3 runs (16 atoms, spin-polarised): from 21 s (96 k-points, 2 steps) to 36 s (48 k-points, 7 steps) on 16 vCPUs (AMD EPYC), summing to 86 s.", "PBEsol+U single point with band energies, 3 runs (16 atoms, 96 k-points, spin-polarised): from 26 s (bands at 20 k-points) to 48 s (bands at 79 k-points) on 16 vCPUs (AMD EPYC), summing to 1.7 min.", "phono3py and FourPhonon, phonon Boltzmann transport with three-phonon scattering and randomly sampled four-phonon processes, after a fit of force constants to given forces (8 atoms, 1,458 three-phonon q-points): 4.4 min on 16 vCPUs (AMD EPYC).", "Together these used 18 vCPU-hours."]}}